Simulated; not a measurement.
{"formula": "C7H6BFO3", "space_group": "P-1", "property": "orbital make-up of the electronic states", "method": {"name": "r²SCAN+rVV10, with Löwdin's projections of the states", "program": "our DFT code", "known_error": "In our tests on 61 crystals, our DFT code and VASP agreed within 0.05 eV on a centre and 1 point on a share nine times in ten, but another choice of orbitals often changes a share by 10 to 60% of itself, and typically moves a centre by 0.1 eV, or by 0.3 for an early metal's d and 0.7 for a metal's p."}, "notes": ["Our DFT code projects the states on free atoms' orbitals, made orthogonal by Löwdin's method, and our own script averages over energy, so counts and shares are approximate.", "A shell's centre is the mean energy of the middle 80% of its filled states, over all its element's atoms, and its marks are the means around their 10% and 90% points. Its count includes its share of the bonds, so a formally empty shell has one too.", "What a shell has below the lowest energy that is counted, as in the 2s bands of N, O and F, is left out, so its count can be short.", "Energies are from the valence-band top, and states are counted down to −12 eV. A shell may have gaps between its marks, so its centre is a mean and needn't be a level. Weight in a distant band can pull a mark far out, and the centre too.", "The shares of the highest filled and the lowest empty state are means over any states that are degenerate with them. Those within 0.3 eV can differ, since a flatter band nearby can outweigh that state.", "The rest of the states lies in shells that aren't named, such as most elements' outer s, or in no orbital, as between the atoms.", "The remaining notes are on the crystal's structure and ground state.", "In a crystal of molecules, the gap in r²SCAN+rVV10 was typically 35 to 45% narrower than by G₀W₀ in our tests."], "structure": {"cell": {"a": 6.834, "b": 7.479, "c": 7.966, "alpha": 102.57, "beta": 104.73, "gamma": 113.55}, "sites": [["C", "2i", 0.1552, 0.346, 0.1755], ["C", "2i", 0.1694, 0.273, 0.3205], ["C", "2i", 0.2071, 0.5535, 0.2166], ["C", "2i", 0.2322, 0.3954, 0.5057], ["C", "2i", 0.2372, 0.2885, 0.6386], ["C", "2i", 0.2696, 0.6806, 0.398], ["C", "2i", 0.2842, 0.6083, 0.5458], ["H", "2i", 0.1104, 0.2439, 0.0366], ["H", "2i", 0.1889, 0.1231, 0.5796], ["H", "2i", 0.2027, 0.6183, 0.1074], ["H", "2i", 0.3103, 0.8423, 0.4258], ["H", "2i", 0.393, 0.6072, 0.8888], ["H", "2i", 0.4385, 0.0684, 0.8662], ["B", "2i", 0.3655, 0.7806, 0.7423], ["O", "2i", 0.2913, 0.3645, 0.8071], ["O", "2i", 0.3792, 0.9661, 0.7402], ["O", "2i", 0.4269, 0.7543, 0.9081], ["F", "2i", 0.1234, 0.0722, 0.2793]], "relaxed_in": "r²SCAN+rVV10", "starting_structure": "a measured one from the Crystallography Open Database"}, "values": {"filled_shells": {"C 2p": {"electrons_per_atom": 2.7, "centre_eV": -4.39, "lower_mark_eV": -9.2, "upper_mark_eV": -0.4}, "H 1s": {"electrons_per_atom": 0.6, "centre_eV": -5.64, "lower_mark_eV": -9.4, "upper_mark_eV": -2.0}, "B 2p": {"electrons_per_atom": 1.3, "centre_eV": -4.34, "lower_mark_eV": -8.0, "upper_mark_eV": -2.0}, "O 2p": {"electrons_per_atom": 4.8, "centre_eV": -3.53, "lower_mark_eV": -7.6, "upper_mark_eV": -0.6}, "F 2p": {"electrons_per_atom": 5.3, "centre_eV": -5.49, "lower_mark_eV": -8.8, "upper_mark_eV": -2.7}}, "shares_within_0.3_eV_of_the_valence_band_top_percent": {"O 2p": 45, "C 2p": 43, "H 1s": 6, "F 2p": 3, "the rest": 2}, "shares_within_0.3_eV_of_the_conduction_band_bottom_percent": {"C 2p": 74, "O 2p": 20, "B 2p": 2, "F 2p": 1, "the rest": 3}, "shares_of_the_highest_filled_state_percent": {"C 2p": 82, "O 2p": 12, "F 2p": 5, "the rest": 1}, "shares_of_the_lowest_empty_state_percent": {"C 2p": 73, "O 2p": 21, "B 2p": 2, "F 2p": 1, "the rest": 3}}, "ground_state": {"method": "r²SCAN+rVV10", "program": "our DFT code", "energy_above_hull_meV_per_atom": 277, "magnetic_order": "none"}, "notes_on_the_results": {"notes": ["The remaining notes are on the crystal's structure and ground state.", "Its volume ends 9% smaller than in the measured structure from which it began. The calculation leaves out thermal and zero-point expansion."]}, "run_times": {"this_property": ["Our DFT code, r²SCAN+rVV10 single point with density of states (36 atoms, 80 k-points, 720-point k-mesh for the density of states): 2.0 min on 16 vCPUs (Intel Xeon)."]}}